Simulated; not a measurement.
{"formula": "Zn2(O2)F4", "space_group": "C2/m", "property": "orbital make-up of the electronic states", "method": {"name": "r²SCAN+rVV10, with Löwdin's projections of the states", "program": "our DFT code", "known_error": "In our tests on 61 crystals, our DFT code and VASP agreed within 0.05 eV on a centre and 1 point on a share nine times in ten, but another choice of orbitals often changes a share by 10 to 60% of itself, and typically moves a centre by 0.1 eV, or by 0.3 for an early metal's d and 0.7 for a metal's p."}, "notes": ["Our DFT code projects the states on free atoms' orbitals, made orthogonal by Löwdin's method, and our own script averages over energy, so counts and shares are approximate.", "A shell's centre is the mean energy of the middle 80% of its filled states, over all its element's atoms, and its marks are the means around their 10% and 90% points. Its count includes its share of the bonds, so a formally empty shell has one too.", "What a shell has below the lowest energy that is counted, as in the 2s bands of N, O and F, is left out, so its count can be short.", "In our tests against measurement (in arXiv:1505.05245 and arXiv:2007.11150), r²SCAN put the d states of Zn and Cd 1.6 to 3.2 eV too high.", "Energies are from the valence-band top, and states are counted down to −12 eV, or −17 for Zn 3d. A shell may have gaps between its marks, so its centre is a mean and needn't be a level. Weight in a distant band can pull a mark far out, and the centre too.", "The shares of the highest filled and the lowest empty state are means over any states that are degenerate with them. Those within 0.3 eV can differ, since a flatter band nearby can outweigh that state.", "The rest of the states lies in shells that aren't named, such as most elements' outer s, or in no orbital, as between the atoms. Most metals' empty p shells aren't projected on, so their neighbours' counts and shares take in part of that weight.", "The remaining notes are on the crystal's structure and ground state.", "Where the moments lie on non-metals, the gap in r²SCAN+rVV10 can be far narrower than a hybrid functional's.", "r²SCAN+rVV10 can choose the wrong magnetic order, or give one to a crystal that really has none."], "caution": "The crystal's structure or ground state is in some doubt; see the notes after the results.", "values": {"filled_shells": {"Zn 3d": {"electrons_per_atom": 10.0, "centre_eV": -4.63, "lower_mark_eV": -6.3, "upper_mark_eV": -2.5}, "O 2p": {"electrons_per_atom": 3.7, "centre_eV": -4.69, "lower_mark_eV": -7.3, "upper_mark_eV": -0.2}, "F 2p": {"electrons_per_atom": 5.8, "centre_eV": -4.36, "lower_mark_eV": -6.4, "upper_mark_eV": -2.1}}, "shares_within_0.3_eV_of_the_valence_band_top_percent": {"O 2p": 99, "F 2p": 1}, "shares_within_0.3_eV_of_the_conduction_band_bottom_percent": {"O 2p": 98, "the rest": 2}, "shares_of_the_highest_filled_state_percent": {"O 2p": 100}, "shares_of_the_lowest_empty_state_percent": {"O 2p": 98, "the rest": 2}}, "structure": {"cell": {"a": 5.417, "b": 3.12, "c": 12.042, "beta": 98.16}, "sites": [["Zn", "4i", 0.2203, 0, 0.1689], ["O", "4i", 0.0345, 0, 0.5496], ["F", "4i", 0.1381, 0, 0.9108], ["F", "4i", 0.421, 0, 0.7506]], "relaxed_in": "r²SCAN+rVV10", "starting_structure": "a calculated one from the Alexandria database"}, "ground_state": {"method": "r²SCAN+rVV10", "program": "our DFT code", "energy_above_hull_meV_per_atom": 71, "magnetic_order": "antiferromagnetic"}, "notes_on_the_results": {"notes": ["The remaining notes are on the crystal's structure and ground state.", "In its magnetic order, a distortion strains the crystal by up to 0.7% and shifts atoms by up to 0.05 Å, which is averaged out in the structure that is given."]}, "run_times": {"this_property": ["Our DFT code, r²SCAN+rVV10 single point with density of states (16 atoms, 120 k-points, 990-point k-mesh for the density of states, spin-polarised): 68 s on 16 vCPUs (AMD EPYC)."]}}